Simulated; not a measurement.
{"formula": "K2AgBr3", "space_group": "Pnma", "property": "relaxed structure and formation energy", "method": {"name": "r²SCAN+rVV10", "program": "dft"}, "notes": ["A learned potential took the relaxation's first steps, and DFT finished it. No distortion of lower symmetry was looked for, except any that an order of spins or orbitals brings, so the crystal may be unstable against one.", "The hull is built from a list of measured and predicted phases of these elements, in the same method. Most of those were relaxed by a learned potential and then loosely by DFT, which in a few left the potential's cell as it was.", "In our tests the cohesive energies of 22 transition metals missed by 0.4 eV per atom on average, and a compound carries its elements' errors in proportion.", "A label such as K1 counts that element's sites, in the structure's order.", "The formation energy is relative to bcc K, fcc Ag and solid Br₂.", "Our list of phases has no other structure of this formula, so none was compared.", "r²SCAN+rVV10 puts Cu's and Ag's filled d levels too high, so such a compound's gap is typically 1 to 2 eV too narrow, and can close."], "structure": {"cell": {"a": 9.215, "b": 4.49, "c": 17.975}, "sites": [["K", "4c", 0.0694, 0.25, 0.2132], ["K", "4c", 0.2431, 0.25, 0.9624], ["Ag", "4c", 0.1213, 0.25, 0.6351], ["Br", "4c", 0.0177, 0.25, 0.4048], ["Br", "4c", 0.198, 0.25, 0.7792], ["Br", "4c", 0.387, 0.25, 0.5731]], "relaxed_in": "r²SCAN+rVV10", "before_relaxation": {"source": "a calculated one from the Alexandria database", "space_group": "Pnma", "cell": {"a": 9.53, "b": 4.578, "c": 18.489}, "sites": [["K", "4c", 0.0794, 0.25, 0.2152], ["K", "4c", 0.2413, 0.25, 0.9603], ["Ag", "4c", 0.1229, 0.25, 0.6331], ["Br", "4c", 0.0174, 0.25, 0.4028], ["Br", "4c", 0.1843, 0.25, 0.7771], ["Br", "4c", 0.3807, 0.25, 0.5719]]}}, "values": {"formation_energy_eV_per_atom": -1.461, "energy_above_hull_meV_per_atom": 4, "cohesive_energy_eV_per_atom": 3.04, "band_gap_eV": 3.17, "gap_is_direct": true, "least_direct_gap_eV": 3.17, "density_g_per_cm3": 3.8, "volume_Å3_per_atom": 30.99, "magnetic_order": "none", "dimensions_of_bonding": 3, "is_polar": false, "nearest_neighbours_Å": {"Ag–Br": 2.68, "K–Br": 3.23}, "neighbours": {"K1": "7 Br at 3.32 to 3.48 Å", "K2": "7 Br at 3.23 to 3.48 Å", "Ag": "4 Br (2 at 2.68 and 2 at 2.69 Å) [AgBr₄ tetrahedron, angles 99 to 114°]", "Br1": "2 Ag at 2.68 Å (114° apart) and 4 K (2 at 3.31 and 2 at 3.48 Å)", "Br2": "1 Ag at 2.69 Å and 5 K (3 at 3.32 and 2 at 3.34 Å)", "Br3": "1 Ag at 2.69 Å and 5 K (2 at 3.23, 1 at 3.34 and 2 at 3.40 Å)"}, "shortest_distances_of_other_pairs_Å": {"K–Ag": 3.89}, "lowest_mixture_of_other_formulas": [{"formula": "KBr", "space_group": "Fm-3m", "share_of_atoms": 0.667, "formation_energy_eV_per_atom": -1.979, "structure_is_from": "the Materials Project"}, {"formula": "AgBr", "space_group": "Fm-3m", "share_of_atoms": 0.333, "formation_energy_eV_per_atom": -0.436, "structure_is_from": "the Materials Project"}], "energy_above_that_mixture_meV_per_atom": 4}, "notes_on_the_results": {"notes": ["Through its 4 Br, Ag shares corners with 2 Ag (Ag–Br–Ag 114°). That count leaves out K.", "No moments survive from a start with parallel spins.", "The band gap is direct, at Γ."], "on_the_method": {"known_error": "On compounds with a large volume per atom in our tests, it missed measured formation enthalpies by 0.06 eV per atom and volumes by 1.7% on average. Its competing phases and elements may have used any of our builds. Put on one zero, their energies agreed within 0.13 meV per atom in nine of ten, but about one magnetic run in fifty ended in another state."}}, "run_times": {"relaxation_and_ground_state": ["The learned potential PET-MAD, first guess at the structure, which DFT may not use (24 atoms): 16 s on 4 vCPUs (AMD EPYC).", "r²SCAN+rVV10 single point (24 atoms, 12 k-points, spin-polarised): 52 s on 4 vCPUs (Intel Xeon).", "r²SCAN+rVV10 single point (24 atoms, 56 k-points): 25 s on 16 vCPUs (Intel Xeon).", "r²SCAN+rVV10 relaxation (24 atoms, 12 k-points, 5 steps): 15 s on 16 vCPUs (Intel Xeon).", "r²SCAN+rVV10 single point with band energies (24 atoms, 12 k-points, bands at 32 k-points): 16 s on 16 vCPUs (Intel Xeon).", "r²SCAN+rVV10 single point with band energies (24 atoms, 12 k-points, bands at 4 k-points): 26 s on 4 vCPUs (Intel Xeon).", "Together these used 21 vCPU-minutes."]}}